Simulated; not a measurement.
{"formula": "Mg2PdBi", "space_group": "Pmma", "property": "optical response and colour of a metal", "method": {"name": "r²SCAN", "program": "dft", "known_error": "In our tests on 21 metals, its reflectance near 633 nm missed the measured one by 4 percentage points in the median, but by 19 to 28 in copper, TiN and AuAl₂, and in an earlier test by 38 in VN."}, "notes": ["The spectrum is that of independent particles, without local fields or spin–orbit coupling. The free electrons' damping isn't calculated, but taken as 0.1 eV. The transitions between bands are smeared by 0.1 eV, and their lifetimes, which would smooth peaks and dips, are left out.", "A reflectance is a flat surface's at normal incidence, and the colour is that of its mirror reflection in daylight. They and ε are means over polarisations. The film is free-standing and has that mean ε, and the sunlight is AM1.5G. The sphere is far smaller than the wavelength, and a value for a range is a mean over photon energy. The dip is the lowest clear local minimum from 390 to 750 nm, and its place is only rough.", "Local fields would change ε most for light polarised perpendicular to its layers.", "The lowest plasmon is taken as the first energy at which ε₁ rises through zero with an ε₂ under 2, or under 5 if that zero is sharp. The strongest peak of energy loss can lie far higher. Over 8 eV ε₁ often grazes zero, so the plasmon can be many eV wide, and another zero could have counted. Its energy hasn't been tested against measurement."], "values": {"unscreened_plasma_energy_of_free_electrons_eV": 5.86, "least_unscreened_plasma_energy_over_polarisations_eV": 4.55, "polarisation_of_plasmon_and_onset": "along b", "lowest_plasmon_eV": 10.4, "interband_onset_eV": null, "reflectance_percent": {"450 nm": 59, "550 nm": 58, "633 nm": 66, "650 nm": 68}, "permittivity_at_633_nm": {"ε1": -9.7, "ε2": 11}, "dip_in_reflectance": {"wavelength_nm": 480, "reflectance_percent": 56}, "interband_ε2": {"0.5 eV": 108, "0.75 eV": 48, "1 eV": 34, "1.25 eV": 23, "1.5 eV": 15, "2 eV": 10, "3 eV": 10, "5 eV": 4.0}, "plasmonic_quality_−ε1/ε2_at_633_nm": 0.9, "colour_CIELAB": {"L*": 82, "a*": 4, "b*": 1, "C*": 4}, "sunlight_absorbed_by_an_opaque_piece_percent": 28, "daylight_through_a_10_nm_film_percent": 34, "width_of_hyperbolic_range_eV": 0.0, "absorption_of_a_small_sphere_in_water_um2_per_um3": {"400 to 700 nm": 20, "700 to 1350 nm": 3.7}, "mean_interband_ε2_from_800_to_2500_nm": 39}, "structure": {"cell": {"a": 4.515, "b": 3.1, "c": 12.709}, "sites": [["Mg", "2e", 0.25, 0, 0.0933], ["Mg", "2e", 0.25, 0, 0.7372], ["Pd", "2f", 0.25, 0.5, 0.9153], ["Bi", "2f", 0.25, 0.5, 0.3868]], "relaxed_in": "r²SCAN", "starting_structure": "a calculated one from the Alexandria database"}, "ground_state": {"method": "r²SCAN", "program": "dft", "energy_above_hull_meV_per_atom": 122, "magnetic_order": "none"}, "notes_on_the_results": {"notes": ["The free electrons' plasma energy is 5.86 eV (5.3 along a, 7.4 along b and 4.5 along c). The plasmon is given for light polarised along b, where the crystal conducts best. With the transitions between bands, the lowest plasmon lies at 10.40 eV, where that polarisation's ε₁ rises through zero and ε₂, with the free electrons' part, is 1.1.", "For light polarised along b, the ε₂ of the transitions between bands is already over 1 at 0.3 eV, the lowest energy that is looked at, so no onset is given. A clear window, in which it stays under 1 just above the plasmon, is looked for only where the plasmon lies under 5 eV.", "At 633 nm, by axis, ε is −6.4 + 7.5i along a, −18 + 11i along b and −5.1 + 14i along c. Depending on the polarisation, it reflects 61% along a, 79% along b and 57% along c, a contrast of 23 points by the unrounded values.", "The absorption of a small sphere of it in water has no strong, clear peak between 0.5 and 5 eV, but rises to 121 μm² per μm³ by 5 eV. The sphere's plasmon needs ε₁ near −3.5 and a small ε₂.", "From 2.50 eV to 2.80 eV, ε₁ is negative for one polarisation and positive for another. But to count as hyperbolic it has to be larger in size than ε₂ in both, and no such range is 0.05 eV wide. Within that stretch it comes nearest at 2.68 eV, where ε is 2.2 + 12i along a, −8.5 + 9.8i along b and −9.2 + 14i along c."]}, "run_times": {"this_property": ["r²SCAN single point with independent-particle optics (8 atoms, 336 k-points, 168-point k-mesh for the optics, 117 bands, k·p interpolation between the k-points): 68 s on 4 vCPUs (AMD EPYC)."]}}